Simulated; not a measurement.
{"formula": "Sc6Co2As", "space_group": "Immm", "property": "relaxed structure and formation energy", "method": {"name": "r²SCAN", "program": "dft", "known_error": "On magnetic metals in our tests, it missed measured formation enthalpies by 0.08 eV per atom and volumes by 2% on average. Its competing phases and elements may have used any of our builds. Put on one zero, their energies agreed within 0.13 meV per atom in nine of ten, but about one magnetic run in fifty ended in another state."}, "notes": ["A learned potential took the relaxation's first steps, and DFT finished it. No distortion of lower symmetry was looked for, except any that an order of spins or orbitals brings, so the crystal may be unstable against one.", "The hull is built from a list of measured and predicted phases of these elements, in the same method. Most of those were relaxed by a learned potential and then loosely by DFT, which in a few left the potential's cell as it was.", "In our tests the cohesive energies of 22 transition metals missed by 0.4 eV per atom on average, and a compound carries its elements' errors in proportion.", "The states at the Fermi level are averaged over about 0.1 eV.", "A label such as Sc1 counts that element's sites, in the structure's order.", "The formation energy is relative to hcp Sc (ferromagnetic in r²SCAN, unlike the real metal; the moments lower that metal by about 40 meV per Sc atom), ferromagnetic fcc Co (lower in r²SCAN than its usual form) and black As (not its usual form).", "Our list of phases has no other structure of this formula, so none was compared.", "r²SCAN puts the magnetic metals Cr, Fe and Co too low in energy beside many of their compounds, so one that has been made can seem unstable, most of all where that element is among its competing phases. In our tests, the formation energies of CoSb, Co₂P, Zr₂Co, HfCo₂, FeGe, FeSi and Cr₃Si lay about 0.1 to 0.2 eV per atom above measured ones, but those of Pt's alloys with Cr or Fe (CrPt₃, FePt, FePt₃ and Fe₃Pt) lay about as far below."], "caution": "Some of these results are doubtful; see the notes after them.", "structure": {"cell": {"a": 8.735, "b": 8.732, "c": 9.11}, "sites": [["Sc", "8l", 0, 0.2979, 0.237], ["Sc", "8m", 0.1872, 0, 0.1739], ["Sc", "8n", 0.2775, 0.3181, 0], ["Co", "4g", 0, 0.1606, 0], ["Co", "4i", 0, 0, 0.3813], ["As", "2b", 0, 0.5, 0.5], ["As", "2d", 0.5, 0, 0.5]], "relaxed_in": "r²SCAN", "before_relaxation": {"source": "a calculated one from the Alexandria database", "space_group": "Immm", "cell": {"a": 8.703, "b": 8.715, "c": 9.188}, "sites": [["Sc", "8l", 0, 0.2987, 0.2375], ["Sc", "8m", 0.1896, 0, 0.1737], ["Sc", "8n", 0.2788, 0.3175, 0], ["Co", "4g", 0, 0.1599, 0], ["Co", "4i", 0, 0, 0.3789], ["As", "2b", 0, 0.5, 0.5], ["As", "2d", 0.5, 0, 0.5]]}}, "values": {"formation_energy_eV_per_atom": -0.418, "energy_above_hull_meV_per_atom": 82, "cohesive_energy_eV_per_atom": 4.47, "band_gap_eV": 0.0, "states_at_fermi_level_per_eV_per_atom": 0.6, "unenhanced_sommerfeld_coefficient_mJ_per_K2_per_mol_of_atoms": 1.42, "density_g_per_cm3": 4.42, "volume_Å3_per_atom": 19.3, "magnetic_order": "antiferromagnetic", "kind_of_order_is_decided_in_this_method": false, "net_moment_μB_per_formula_unit": 0.0, "dimensions_of_bonding": 3, "is_polar": false, "nearest_neighbours_Å": {"Co–Co": 2.16, "Sc–Co": 2.47, "Sc–As": 2.79}, "neighbours": {"Sc1": "2 Co at 2.47 and 2.91 Å, 2 As at 2.79 and 2.98 Å and 9 Sc at 3.13 to 3.53 Å", "Sc2": "3 Co (1 at 2.50 and 2 at 2.67 Å), 10 Sc at 3.13 to 3.38 Å and 1 As at 3.16 Å", "Sc3": "3 Co (2 at 2.73 and 1 at 2.79 Å), 2 As at 2.90 and 3.39 Å and 9 Sc at 3.18 to 3.38 Å", "Co1": "8 Sc (2 at 2.47, 4 at 2.67 and 2 at 2.79 Å), 1 Co at 2.80 Å and 1 As at 2.96 Å", "Co2": "1 Co at 2.16 Å and 8 Sc (2 at 2.50, 4 at 2.73 and 2 at 2.91 Å)", "As1": "12 Sc (4 at 2.98, 4 at 3.16 and 4 at 3.39 Å) [AsSc₁₂ icosahedron]", "As2": "8 Sc (4 at 2.79 and 4 at 2.90 Å) and 2 Co at 2.96 Å [AsSc₈ cube]"}, "lowest_mixture_of_other_formulas": [{"formula": "ScCo", "space_group": "Pm-3m", "share_of_atoms": 0.444, "formation_energy_eV_per_atom": -0.295, "structure_is_from": "the Materials Project"}, {"formula": "Sc7As3", "space_group": "I4/mcm", "share_of_atoms": 0.37, "formation_energy_eV_per_atom": -0.996, "structure_is_from": "the Materials Project"}, {"formula": "Sc", "share_of_atoms": 0.185}], "energy_above_that_mixture_meV_per_atom": 82}, "notes_on_the_results": {"notes": ["The magnetic order is undecided, since the lowest states are too close to rank with confidence. DFT often gives a metal weak moments that the real one lacks, so this one's may not be real."]}, "run_times": {"relaxation_and_ground_state": ["The learned potential PET-OMat, first guess at the structure, which DFT may not use (18 atoms): 7 s on 4 vCPUs (Intel Xeon).", "r²SCAN single point, 2 runs (18 atoms): 36 s (5×5×5 k-mesh, light settings) and 38 s (3×3×3 k-mesh, spin-polarised) on 4 vCPUs (Intel Xeon).", "r²SCAN single point, 12 runs (spin-polarised): from 17 s (18 atoms, 192 k-points, light settings) to 4.1 min (36 atoms, 96 k-points, light settings) on 16 vCPUs, summing to 21 min.", "r²SCAN relaxation, 3 runs (spin-polarised, 5 steps): from 67 s (18 atoms, 108 k-points) to 11 min (36 atoms, 128 k-points) on 16 vCPUs (Intel Xeon), summing to 13 min.", "r²SCAN single point with band energies (36 atoms, 128 k-points, bands at 121 k-points, spin-polarised): 2.4 min on 16 vCPUs (AMD EPYC).", "Together these used 9.9 vCPU-hours."]}}